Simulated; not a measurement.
{"formula": "Pb2Rh2O7", "space_group": "Fd-3m", "property": "relaxed structure and formation energy", "method": {"name": "r²SCAN", "program": "dft", "known_error": "On oxides and halides in our tests, it missed measured formation enthalpies by 0.07 eV per atom and volumes by 1% on average. Its competing phases and elements may have used any of our builds. Put on one zero, their energies agreed within 0.13 meV per atom in nine of ten, but about one magnetic run in fifty ended in another state."}, "notes": ["A learned potential took the relaxation's first steps, and DFT finished it. No distortion of lower symmetry was looked for, except any that an order of spins or orbitals brings, so the crystal may be unstable against one.", "The values with spin–orbit coupling rest on a further run, with no atom moved. All the others leave it out. In our tests on four compounds of Pb, formation energies lay 0.12 eV per atom below measured enthalpies on average without the coupling, and 0.03 below with it.", "The hull is built from a list of measured and predicted phases of these elements, in the same method. Most of those were relaxed by a learned potential and then loosely by DFT, which in a few left the potential's cell as it was.", "In our tests the cohesive energies of 22 transition metals missed by 0.4 eV per atom on average, and a compound carries its elements' errors in proportion.", "Without spin–orbit coupling, which lowers free atoms of Tl, Pb, Bi and Po, the cohesive energy is too high.", "A label such as O1 counts that element's sites, in the structure's order.", "The formation energy is relative to fcc Pb, fcc Rh and O₂ molecules.", "Our list of phases has no other structure of this formula, so none was compared."], "caution": "Some of these results are doubtful; see the notes after them.", "values": {"formation_energy_eV_per_atom": -1.11, "energy_above_hull_meV_per_atom": 0, "cohesive_energy_eV_per_atom": 4.42, "band_gap_eV": 0.62, "gap_is_direct": false, "least_direct_gap_eV": 0.76, "density_g_per_cm3": 9.26, "volume_Å3_per_atom": 11.93, "magnetic_order": "none", "formation_energy_with_spin_orbit_eV_per_atom": -1.062, "band_gap_with_spin_orbit_eV": 0.64, "least_direct_gap_with_spin_orbit_eV": 0.75, "dimensions_of_bonding": 3, "is_polar": false, "nearest_neighbours_Å": {"Rh–O": 1.99, "Pb–O": 2.2}, "neighbours": {"Pb": "8 O (2 at 2.20 and 6 at 2.47 Å, the nearest two 180° apart)", "Rh": "6 O at 1.99 Å [RhO₆ octahedron, angles 82 to 98°]", "O1": "4 Pb at 2.20 Å", "O2": "2 Rh at 1.99 Å (130° apart) and 2 Pb at 2.47 Å"}, "shortest_distances_of_other_pairs_Å": {"Pb–Pb": 3.59, "Pb–Rh": 3.59, "Rh–Rh": 3.59}, "lowest_mixture_of_other_formulas": [{"formula": "RhO2", "space_group": "P4_2/mnm", "share_of_atoms": 0.545, "formation_energy_eV_per_atom": -0.956, "structure_is_from": "the Materials Project"}, {"formula": "Pb3O4", "space_group": "P4_2/mbc", "share_of_atoms": 0.318, "formation_energy_eV_per_atom": -1.166, "structure_is_from": "the Materials Project"}, {"formula": "PbO2", "space_group": "P4_2/mnm", "share_of_atoms": 0.136, "formation_energy_eV_per_atom": -0.964, "structure_is_from": "the Materials Project"}], "energy_above_that_mixture_meV_per_atom": -86}, "structure": {"origin_choice": 2, "cell": {"a": 10.164}, "sites": [["Pb", "16c", 0, 0, 0], ["Rh", "16d", 0.5, 0.5, 0.5], ["O", "8a", 0.125, 0.125, 0.125], ["O", "48f", 0.4169, 0.125, 0.125]], "relaxed_in": "r²SCAN", "before_relaxation": {"source": "a calculated one from the Alexandria database", "space_group": "Fd-3m", "origin_choice": 2, "cell": {"a": 10.325}, "sites": [["Pb", "16c", 0, 0, 0], ["Rh", "16d", 0.5, 0.5, 0.5], ["O", "8a", 0.125, 0.125, 0.125], ["O", "48f", 0.4179, 0.125, 0.125]]}}, "notes_on_the_results": {"notes": ["With a gap as narrow as this crystal's, r²SCAN can put the wrong valley lowest, as it does in Ge.", "Through its 8 O, Pb shares edges with 6 Pb and 6 Rh. Through its 6 O, Rh shares edges with 6 Pb, and corners with 6 Rh (Rh–O–Rh 130°).", "The relaxed crystal is itself among the listed phases, one built by analogy with a form of Pb₂Ir₂O₇.", "No moments survive from a start with parallel spins.", "The band gap is indirect, from X to Γ. The least direct gap lies at Γ.", "In our tests on compounds of Rh, Ir, Pd, Pt or Au with oxygen or a halogen, so narrow a gap in r²SCAN was typically 45 to 65% narrower than HSE06's, which may itself be too wide."]}, "run_times": {"relaxation_and_ground_state": ["The learned potential PET-MAD, first guess at the structure, which DFT may not use (22 atoms): 10 s on 4 vCPUs (Intel Xeon).", "r²SCAN single point, 3 runs (22 atoms): from 10 s (4×4×4 k-mesh) to 24 s (4×4×4 k-mesh, spin-polarised) on 4 vCPUs (Intel Xeon), summing to 54 s.", "r²SCAN relaxation (22 atoms, 4×4×4 k-mesh, 5 steps): 17 s on 4 vCPUs (Intel Xeon).", "r²SCAN single point with band energies (22 atoms, 5×5×5 k-mesh, bands at 32 k-points): 10 s on 16 vCPUs (Intel Xeon).", "r²SCAN single point with band energies (22 atoms, 5×5×5 k-mesh, bands at 6 k-points): 15 s on 4 vCPUs (Intel Xeon).", "r²SCAN+SOC single point with band energies (22 atoms, 4×4×4 k-mesh, bands at 8 k-points): 12 s on 16 vCPUs (Intel Xeon).", "Together these used 12 vCPU-minutes."]}}